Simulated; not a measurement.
{"formula": "Li2B4O7", "space_group": "I4_1cd", "property": "the elastic constants, and the bulk, shear and Young's moduli", "method": {"name": "small strains, starting from the crystal as relaxed in r²SCAN+rVV10", "program": "our DFT code", "run_in": "r²SCAN+rVV10", "as_run": ["Our DFT code strained the relaxed crystal, in r²SCAN+rVV10."], "by_quantity": ["bulk modulus: r²SCAN+rVV10, Hill's mean"], "in_general": "The cell is strained slightly along each independent direction, its atoms are relaxed, and the elastic constants are read from the stresses, in the ground state's own method and magnetic order. The moduli are Hill's means for a dense polycrystal at 0 K. They say how a perfect crystal gives at first, and nothing of when it yields or breaks. Our DFT code, VASP or ABINIT gives the forces and stresses, and our own scripts fit the constants to them. Outside our DFT code they also relax the atoms, and they correct VASP's stress for its cutoff."}, "notes": ["Our DFT code strained the relaxed crystal, in r²SCAN+rVV10."], "structure": {"cell": {"a": 9.399, "c": 10.25}, "sites": [["Li", "16b", 0.1496, 0.1654, 0], ["B", "16b", 0.0555, 0.1122, 0.7342], ["B", "16b", 0.0895, 0.332, 0.6034], ["O", "8a", 0, 0, 0.1519], ["O", "16b", 0.0547, 0.3421, 0.0835], ["O", "16b", 0.0647, 0.1799, 0.3089], ["O", "16b", 0.1419, 0.2177, 0.6677]], "relaxed_in": "r²SCAN+rVV10", "starting_structure": "a measured one from the Crystallography Open Database"}, "values": {"bulk_modulus_in_GPa": 45, "shear_modulus_in_GPa": 48, "Young's_modulus_in_GPa": 106}, "notes_on_the_results": {"notes": ["Elastic constants in GPa (atoms relaxed under strains of about 1%, x along a and y in the plane of a and b): C₁₁ = 140, C₁₂ = −5.3, C₁₃ = 27.9, C₃₃ = 51.0, C₄₄ = 58.3, C₆₆ = 56.9.", "A polycrystal, by Hill's mean: bulk modulus 45.2 GPa, shear modulus 47.6 GPa, Young's modulus 106 GPa, Poisson's ratio 0.11."]}, "run_times": {"this_calculation": ["Our DFT code, r²SCAN+rVV10 relaxation in a fixed cell for the elastic constants, 5 runs (52 atoms, 45 k-points): from 30 s (3 steps) to 6.9 min (9 steps) on 16 vCPUs, summing to 16 min."]}}